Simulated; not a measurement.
{"formula": "Ag3Sc3HfS8", "space_group": "C2/m", "property": "elastic stiffness", "method": {"name": "r²SCAN, from the stresses under strains of about 1% with the atoms relaxed, at 0 K", "program": "dft", "known_error": "In our tests of r²SCAN on semiconductors and insulators without moments, the bulk modulus was typically 6% from the measured one (167 crystals), and the shear modulus 4%, mostly too high (57)."}, "notes": ["The constants are the independent ones, in Voigt's notation, with x along a and y in the plane of a and b.", "The first three moduli are a polycrystal's, as Hill's means of Reuss's and Voigt's bounds, and they give the sound speeds and the Debye temperature. The hydrostatic bulk modulus is a single crystal's, in the limit of zero pressure. The minimum conductivity is Cahill's estimate of what vibrations alone would carry in the same solid fully disordered, at high temperature, and isn't the crystal's.", "An elastically stable crystal can still have unstable vibrations.", "The values leave out spin–orbit coupling.", "The remaining notes are on the crystal's structure and ground state.", "r²SCAN puts Cu's and Ag's filled d levels too high, so such a compound's gap is typically 0.6 to 1.1 eV too narrow, and can close."], "caution": "Some of these results are doubtful; see the notes after them.", "structure": {"cell": {"a": 13.014, "b": 7.448, "c": 10.083, "beta": 139.42}, "sites": [["Ag", "2a", 0, 0, 0], ["Ag", "4e", 0.25, 0.25, 0], ["Sc", "2c", 0, 0, 0.5], ["Sc", "4f", 0.25, 0.25, 0.5], ["Hf", "2d", 0, 0.5, 0.5], ["S", "4i", 0.0383, 0, 0.2832], ["S", "4i", 0.4615, 0, 0.7126], ["S", "8j", 0.2102, 0.2523, 0.7164]], "relaxed_in": "r²SCAN", "starting_structure": "a calculated one from the Alexandria database"}, "values": {"bulk_modulus_GPa": 36.2, "shear_modulus_GPa": 15.5, "young_modulus_GPa": 40.7, "poisson_ratio": 0.31, "elastically_stable": true, "elastic_constants_GPa": {"C11": 135, "C12": 37.2, "C13": 52.1, "C22": 111, "C23": 26.7, "C33": 86.8, "C44": 4.4, "C55": 12.8, "C66": 42.9, "C15": -21.6, "C25": -7.4, "C35": -31.1, "C46": 0.4}, "density_g_per_cm3": 4.67, "hydrostatic_bulk_modulus_GPa": 9.8, "bulk_modulus_bounds_GPa": [9.8, 62.7], "shear_modulus_bounds_GPa": [4.5, 26.4], "universal_anisotropy_index": 30, "bulk_over_shear_modulus": 2.34, "young_moduli_along_x_y_z_GPa": [92.0, 93.5, 10.5], "linear_compressibilities_along_x_y_z_per_TPa": [10.6, -0.42, 89.7], "longitudinal_sound_speed_km_per_s": 3.49, "transverse_sound_speed_km_per_s": 1.82, "mean_sound_speed_km_per_s": 2.04, "debye_temperature_K": 219, "minimum_lattice_thermal_conductivity_W_per_m_K": 0.52}, "ground_state": {"method": "r²SCAN", "program": "dft", "energy_above_hull_meV_per_atom": 39, "magnetic_order": "none"}, "notes_on_the_results": {"notes": ["The crystal is so anisotropic that its polycrystal's moduli are only a rough guide.", "Its softest strain costs so little that a small error could make it unstable, so the shear modulus, and all that follows from that, is rough.", "The remaining notes are on the crystal's structure and ground state.", "The crystal's relaxation moved far from the starting structure."]}, "run_times": {"this_property": ["r²SCAN relaxation in a fixed cell for the elastic constants, 9 runs (15 atoms, 72 k-points): from 11 s (2 steps) to 44 s (4 steps) on 16 vCPUs (Intel Xeon), summing to 3.5 min."]}}